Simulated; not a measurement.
{"series": "Cu(CF3C(O)CC(CF3)O)*, on the clean faces of conductors", "what_changes": "the face", "about": "These values are gathered from the members' own records, and the series may have further members that aren't given here. A pair of members is compared in the methods that have both. The methods disagree on it if two put it in opposite orders, each by more than any stated margin, and it's otherwise too close to tell if one is within that margin. Signs are counted likewise. A percentage is null where the mean size is within the margin. Agreement between methods doesn't show that they're right.", "quantities": [{"quantity": "the energy of Cu(solid) + 2 H2O(g) + 5 CH4(g) + 6 HF(g) → Cu(CF3C(O)CC(CF3)O)* + 15 H2(g), in eV", "methods_and_checks": ["Plane-wave PAW DFT. rev-vdW-DF2 made the structures and vibrations, from starts that learned potentials proposed, and r²SCAN+rVV10, optB88-vdW and RPBE are single points on those structures. optB88-vdW is close kin to rev-vdW-DF2, so their agreement shows little, and RPBE has no dispersion, so it binds large fragments too weakly. A star marks what is adsorbed. Each fragment is alone in its cell on a clean face, where a film that grows is crowded and rough. Energies are electronic, with no zero-point energy unless they say so. Against 9 binding energies of H, O and small molecules on Ru, Rh and Ir, derived from measurements, the mean absolute error was 0.33 eV (29% of the mean size) in rev-vdW-DF2, 0.49 (43%) in r²SCAN+rVV10, 0.33 (29%) in optB88-vdW and 0.29 (25%) in RPBE. In rev-vdW-DF2, all of them were too strong. RPBE's error is mostly that of NH₃ and two alkanes, which it binds too weakly or not at all. In rev-vdW-DF2, 7 differences between them of over 0.2 eV (0.61 on average) were 25% off, and 100% had the right sign. So rev-vdW-DF2 missed our pass mark (0.2 eV and 25%, with differences under 50% off and 85% right in sign). Trends between faces are barely tested. No measured case had a halogen, a precursor or a large ligand, or was on Mo or a compound. In all 26 whole reactions that were checked against tabulated enthalpies (of metal halides, carbonyls and RuO₄), all four methods put the way from the gaseous precursor to the film too far uphill, by a mean 1.6 to 1.9 eV a molecule (47% to 57% of the mean size). Their spread doesn't show this error, and how it's shared among the steps is unknown."], "members": [{"member": "Cu(111)", "rev-vdW-DF2": 10.6, "r²SCAN+rVV10": 11.01, "optB88-vdW": 10.17, "RPBE": 13.45}, {"member": "η₂-CuAl(001)", "rev-vdW-DF2": 8.35, "r²SCAN+rVV10": 9.22, "optB88-vdW": 7.79, "RPBE": 11.09}, {"member": "θ-CuAl₂(001)", "rev-vdW-DF2": 7.97, "r²SCAN+rVV10": 8.72, "optB88-vdW": 7.46, "RPBE": 10.74}, {"member": "θ-CuAl₂(101)", "rev-vdW-DF2": 8.43, "r²SCAN+rVV10": 8.94, "optB88-vdW": 8.03, "RPBE": 11.25}], "agreement": {"margin": 0.05, "all methods but RPBE": {"on_each_member's_sign": {"agree": 4, "disagree": 0}, "on_each_pair's_order": {"agree": 5, "disagree": 1}}, "all methods": {"on_each_member's_sign": {"agree": 4, "disagree": 0}, "on_each_pair's_order": {"agree": 5, "disagree": 1}}, "r²SCAN+rVV10 against rev-vdW-DF2": {"on_each_member's_sign": {"agree": 4, "disagree": 0}, "on_each_pair's_order": {"agree": 5, "disagree": 1}, "mean_difference": 0.635, "mean_absolute_difference_as_percent_of_the_mean_size": 7.2, "mean_absolute_difference_in_changes_between_members_as_percent_of_their_mean_size": 20.3}, "optB88-vdW against rev-vdW-DF2": {"on_each_member's_sign": {"agree": 4, "disagree": 0}, "on_each_pair's_order": {"agree": 6, "disagree": 0}, "mean_difference": -0.475, "mean_absolute_difference_as_percent_of_the_mean_size": 5.4, "mean_absolute_difference_in_changes_between_members_as_percent_of_their_mean_size": 7.0}, "RPBE against rev-vdW-DF2": {"on_each_member's_sign": {"agree": 4, "disagree": 0}, "on_each_pair's_order": {"agree": 6, "disagree": 0}, "mean_difference": 2.79, "mean_absolute_difference_as_percent_of_the_mean_size": 31.6, "mean_absolute_difference_in_changes_between_members_as_percent_of_their_mean_size": 4.8}}}]}